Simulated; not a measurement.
{"formula": "WMnP2", "space_group": "P6_3/mmc", "property": "optical response and colour of a metal", "method": {"name": "r²SCAN", "program": "dft", "known_error": "In our tests on 21 metals, its reflectance near 633 nm missed the measured one by 4 percentage points in the median, but by 19 to 28 in copper, TiN and AuAl₂, and in an earlier test by 38 in VN."}, "notes": ["The spectrum is that of independent particles, without local fields or spin–orbit coupling. The free electrons' damping isn't calculated, but taken as 0.1 eV. The transitions between bands are smeared by 0.1 eV, and their lifetimes, which would smooth peaks and dips, are left out.", "A reflectance is a flat surface's at normal incidence, and the colour is that of its mirror reflection in daylight. They and ε are means over polarisations. The film is free-standing and has that mean ε, and the sunlight is AM1.5G. The sphere is far smaller than the wavelength, and a value for a range is a mean over photon energy. The dip is the lowest clear local minimum from 390 to 750 nm, and its place is only rough.", "These are the figures of the magnetic order that is given, and can change much with that order. The plasma energy and colour can be far off if the moments are false.", "The lowest plasmon is taken as the first energy at which ε₁ rises through zero with an ε₂ under 2, or under 5 if that zero is sharp. The strongest peak of energy loss can lie far higher. Over 8 eV ε₁ often grazes zero, so the plasmon can be many eV wide, and another zero could have counted. Its energy hasn't been tested against measurement.", "The remaining notes are on the crystal's structure and ground state.", "r²SCAN can give a metal moments that are too large, or that the real one lacks, and can choose the wrong order."], "values": {"unscreened_plasma_energy_of_free_electrons_eV": 2.94, "least_unscreened_plasma_energy_over_polarisations_eV": 2.77, "polarisation_of_plasmon_and_onset": "none, as they are those of the mean ε", "lowest_plasmon_eV": 22.56, "interband_onset_eV": null, "reflectance_percent": {"450 nm": 48, "550 nm": 47, "633 nm": 48, "650 nm": 47}, "permittivity_at_633_nm": {"ε1": 10, "ε2": 19}, "dip_in_reflectance": {"wavelength_nm": 690, "reflectance_percent": 46}, "interband_ε2": {"0.5 eV": 45, "0.75 eV": 38, "1 eV": 32, "1.25 eV": 24, "1.5 eV": 21, "2 eV": 19, "3 eV": 14, "5 eV": 12}, "colour_CIELAB": {"L*": 74, "a*": 0, "b*": -1, "C*": 1}, "sunlight_absorbed_by_an_opaque_piece_percent": 49, "daylight_through_a_10_nm_film_percent": 23, "width_of_hyperbolic_range_eV": 0.0, "absorption_of_a_small_sphere_in_water_um2_per_um3": {"400 to 700 nm": 12, "700 to 1350 nm": 5.3}, "mean_interband_ε2_from_800_to_2500_nm": 32}, "structure": {"cell": {"a": 3.257, "c": 12.152}, "sites": [["W", "2b", 0, 0, 0.25], ["Mn", "2a", 0, 0, 0], ["P", "4f", "1/3", "2/3", 0.1198]], "relaxed_in": "r²SCAN", "starting_structure": "a calculated one, made by putting other elements into a structure from the Materials Project or the Crystallography Open Database and relaxing it with the learned potential PET-OMat"}, "ground_state": {"method": "r²SCAN", "program": "dft", "energy_above_hull_meV_per_atom": 0, "magnetic_order": "antiferromagnetic"}, "notes_on_the_results": {"notes": ["The free electrons' plasma energy is 2.94 eV (3.0 across c and 2.8 along c). The mean ε₁ first rises through zero at 0.39 eV, but with an ε₂ of 53 that is too damped to count as a plasmon. The lowest zero that is sharp, or has little loss, is the plasmon at 22.56 eV.", "Up to 8 eV, the mean ε₂ of the transitions between bands has a local peak of 46 at 0.5 eV. It is already over 1 at 0.3 eV, the lowest energy that is looked at, so no onset is given. A clear window, in which it stays under 1 just above the plasmon, is looked for only where the plasmon lies under 5 eV.", "At 633 nm, depending on the polarisation, it reflects 46% across c and 51% along c, a contrast of 5 points.", "The absorption of a small sphere of it in water has no strong, clear peak between 0.5 and 5 eV, but rises to 32 μm² per μm³ by 5 eV. The sphere's plasmon needs ε₁ near −3.5 and a small ε₂.", "From 6.33 eV to 6.58 eV, ε₁ is negative for one polarisation and positive for another, and that is the widest of several such stretches. But to count as hyperbolic it has to be larger in size than ε₂ in both, and no such range is 0.05 eV wide. Within that stretch it comes nearest at 6.43 eV, where ε is 1.3 + 13i across c and −1.4 + 14i along c."]}, "run_times": {"this_property": ["r²SCAN single point with independent-particle optics (8 atoms, 900 k-points, 56 empty bands, spin-polarised): 6.6 min on 16 vCPUs (AMD EPYC)."]}}